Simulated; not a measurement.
{"formula": "RbLiCuF6", "space_group": "Imma", "property": "orbital make-up of the electronic states", "method": {"name": "r²SCAN, with Löwdin's projections of the states", "program": "our DFT code", "known_error": "In our tests on 61 crystals, our DFT code and VASP agreed within 0.05 eV on a centre and 1 point on a share nine times in ten, but another choice of orbitals often changes a share by 10 to 60% of itself, and typically moves a centre by 0.1 eV, or by 0.3 for an early metal's d and 0.7 for a metal's p."}, "notes": ["Our DFT code projects the states on free atoms' orbitals, made orthogonal by Löwdin's method, and our own script averages over energy, so counts and shares are approximate.", "A shell's centre is the mean energy of the middle 80% of its filled states, over all its element's atoms, and its marks are the means around their 10% and 90% points. Its count includes its share of the bonds, so a formally empty shell has one too.", "What a shell has below the lowest energy that is counted, as in the 2s bands of N, O and F, is left out, so its count can be short.", "Energies are from the valence-band top, and states are counted down to −12 eV, or −17 for Rb 4p. A shell may have gaps between its marks, so its centre is a mean and needn't be a level. Weight in a distant band can pull a mark far out, and the centre too.", "The shares of the highest filled and the lowest empty state are means over any states that are degenerate with them. Those within 0.3 eV can differ, since a flatter band nearby can outweigh that state.", "The rest of the states lies in shells that aren't named, such as most elements' outer s, or in no orbital, as between the atoms. Most metals' empty p shells aren't projected on, so their neighbours' counts and shares take in part of that weight.", "These states are calculated without spin–orbit coupling, which would split Rb 4p.", "The remaining notes are on the crystal's structure and ground state.", "r²SCAN can choose the wrong magnetic order, or give one to a crystal that really has none."], "caution": "The crystal's structure or ground state is in some doubt; see the notes after the results.", "values": {"filled_shells": {"Rb 4p": {"electrons_per_atom": 6.0, "centre_eV": -7.3, "lower_mark_eV": -7.4, "upper_mark_eV": -7.2}, "Cu 3d": {"electrons_per_atom": 8.6, "centre_eV": -4.28, "lower_mark_eV": -5.9, "upper_mark_eV": -1.4}, "F 2p": {"electrons_per_atom": 5.6, "centre_eV": -2.15, "lower_mark_eV": -5.0, "upper_mark_eV": -0.3}}, "shares_within_0.3_eV_of_the_valence_band_top_percent": {"F 2p": 96, "Cu 3d": 3, "the rest": 2}, "shares_within_0.3_eV_of_the_conduction_band_bottom_percent": {"F 2p": 70, "Cu 3d": 28, "the rest": 2}, "shares_of_the_highest_filled_state_percent": {"F 2p": 99, "the rest": 1}, "shares_of_the_lowest_empty_state_percent": {"F 2p": 63, "Cu 3d": 35, "the rest": 3}}, "structure": {"cell": {"a": 6.676, "b": 7.315, "c": 10.128}, "sites": [["Rb", "4e", 0, 0.25, 0.5999], ["Li", "4c", 0.25, 0.25, 0.25], ["Cu", "4a", 0, 0, 0], ["F", "4e", 0, 0.25, 0.3293], ["F", "4e", 0, 0.25, 0.9416], ["F", "16j", 0.193, 0.0437, 0.1179]], "relaxed_in": "r²SCAN", "starting_structure": "a calculated one from the Alexandria database"}, "ground_state": {"method": "r²SCAN", "program": "our DFT code", "energy_above_hull_meV_per_atom": 58, "magnetic_order": "antiferromagnetic"}, "notes_on_the_results": {"notes": ["The highest energy at which Rb 4p holds most of the states is −7.18 eV, and the next band begins 0.65 eV above that.", "The remaining notes are on the crystal's structure and ground state.", "Started from a learned potential's guess instead, DFT relaxes the crystal into another form, with space group C2/m and 13.54 Å³ per atom, which is 4 meV per atom lower.", "Without a U, the gap in r²SCAN of a compound with moments on an open d shell can be several times too narrow."]}, "run_times": {"this_property": ["Our DFT code, r²SCAN single point with density of states (36 atoms, 5×5×5 k-mesh, 10×10×10 k-mesh for the density of states, spin-polarised): 9.3 min on 16 vCPUs (Intel Xeon)."]}}